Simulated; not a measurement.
{"formula": "Ca2PoF2", "space_group": "I4/mmm", "property": "orbital make-up of the electronic states", "method": {"name": "r²SCAN, with Löwdin's projections of the states", "program": "our DFT code", "known_error": "In our tests on 61 crystals, our DFT code and VASP agreed within 0.05 eV on a centre and 1 point on a share nine times in ten, but another choice of orbitals often changes a share by 10 to 60% of itself, and typically moves a centre by 0.1 eV, or by 0.3 for an early metal's d and 0.7 for a metal's p."}, "notes": ["Our DFT code projects the states on free atoms' orbitals, made orthogonal by Löwdin's method, and our own script averages over energy, so counts and shares are approximate.", "A shell's centre is the mean energy of the middle 80% of its filled states, over all its element's atoms, and its marks are the means around their 10% and 90% points. Its count includes its share of the bonds, so a formally empty shell has one too.", "What a shell has below the lowest energy that is counted, as in the 2s bands of N, O and F, is left out, so its count can be short.", "Energies are from the valence-band top, and states are counted down to −12 eV. A shell may have gaps between its marks, so its centre is a mean and needn't be a level. Weight in a distant band can pull a mark far out, and the centre too.", "The shares of the highest filled and the lowest empty state are means over any states that are degenerate with them. Those within 0.3 eV can differ, since a flatter band nearby can outweigh that state.", "The empty d shell of Ca is projected on for the shares, and not for the counts.", "The d shell of Ca is wide enough to take in part of the neighbours' states, so its weight in the filled states can be too high.", "These states are calculated without spin–orbit coupling, which would split Po 6p.", "The remaining notes are on the crystal's structure and ground state.", "Nearly all the compounds of Po from which the hull is built are copies of like elements' compounds, so a missing competing phase is likelier than usual.", "Without spin–orbit coupling, the gap in r²SCAN of a compound of Pb, Bi or Po can be far wider than the real one, as it is in PbTe and Bi₂Te₃.", "With spin–orbit coupling a gap in r²SCAN is usually too narrow, so it needn't be nearer the real one than the gap without."], "caution": "Some of these results are doubtful; see the notes after them.", "values": {"filled_shells": {"Po 6p": {"electrons_per_atom": 5.3, "centre_eV": -2.12, "lower_mark_eV": -3.4, "upper_mark_eV": -0.6}, "F 2p": {"electrons_per_atom": 5.8, "centre_eV": -6.99, "lower_mark_eV": -7.6, "upper_mark_eV": -6.4}}, "shares_within_0.3_eV_of_the_valence_band_top_percent": {"Po 6p": 81, "Ca 3d": 17, "F 2p": 1, "the rest": 1}, "shares_within_0.3_eV_of_the_conduction_band_bottom_percent": {"Ca 3d": 53, "F 2p": 2, "Po 6p": 1, "the rest": 44}, "shares_of_the_highest_filled_state_percent": {"Po 6p": 82, "Ca 3d": 17, "F 2p": 1}, "shares_of_the_lowest_empty_state_percent": {"Ca 3d": 47, "F 2p": 3, "the rest": 50}}, "structure": {"cell": {"a": 4.02, "c": 12.569}, "sites": [["Ca", "4e", 0, 0, 0.3479], ["Po", "2a", 0, 0, 0], ["F", "4d", 0, 0.5, 0.25]], "relaxed_in": "r²SCAN", "starting_structure": "a guess, made by putting other elements into another crystal's structure, with its cell estimated from like compounds, by learned potentials and a fit to DFT's volumes"}, "ground_state": {"method": "r²SCAN", "program": "our DFT code", "energy_above_hull_meV_per_atom": 41, "magnetic_order": "none"}, "notes_on_the_results": {"notes": ["The rest of the states lies in shells that aren't named, such as most elements' outer s, or in no orbital, as between the atoms. At the conduction-band bottom it is so large that the named shells are a poor description. Most metals' empty p shells aren't projected on, so their neighbours' counts and shares take in part of that weight."]}, "run_times": {"this_property": ["Our DFT code, r²SCAN single point with density of states, 2 runs (5 atoms, 7×7×7 k-mesh, 15×15×15 k-mesh for the density of states): 39 to 43 s each on 4 vCPUs (Intel Xeon).", "Of these, the runs added for the analysis of the shells (methods run: r²SCAN) used 2.9 vCPU-minutes.", "Of these, the runs added for the analysis of the band edges (methods run: r²SCAN) used 2.6 vCPU-minutes.", "A calculation may also rest on runs that weren't added for it."]}}